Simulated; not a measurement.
{"formula": "SrCa5O6", "space_group": "C2/m", "property": "point defect", "of": {"defect": "Ho on Ca's site", "site": ["Ca", "2d", 0, 0.5, 0.5]}, "method": {"name": "r²SCAN supercell at one k-point, searched from several starting structures in PBEsol, corrected for its size, and set against HSE06's band edges, with the 4f electrons of Ho held in the core, as many as Ho³⁺ has", "program": "VASP 6.6.1, with our DFT code for the band edges and the permittivity, and pydefect 0.10.1 for the correction", "known_error": "This sort of defect wasn't checked systematically, but donors' levels deeper than 0.1 eV were 0.4 eV from measured ones on average, and anion vacancies' 0.6 eV; any level at which the 4f shell of Ho gains or loses an electron is missing, and so is any charge that needs one; formation energies were 0.5 eV off for Schottky and Frenkel pairs, nearly all in halides, and a like calculation of neutral oxygen vacancies was 0.8 eV off."}, "notes": ["Charges from +1 to −1 were calculated, in a supercell of 60 atoms whose images lie 9.7 Å apart. There, at one mean-value k-point, away from Γ, VASP relaxed twelve defect structures with PBEsol, and then, with r²SCAN, the best at each charge that the defect held. A relaxation stops, often at its first step in the second functional, once it is predicted to gain under 4 meV more in the first or 8 meV in the second, and that gain is counted. One that runs out of steps may have up to 50 meV left. The size correction (after Kumagai and Oba) uses a static permittivity of 15.3 to 15.6 by axis. Of three sites it is on the one that is lowest at a charge of +1, by 0.00 and 0.04 eV in PBEsol. Its other charges were started only there, and on another site its levels may differ.", "The remaining notes are on the crystal's structure and ground state.", "The gap in r²SCAN is typically 20 to 30% too narrow, by our tests."], "caution": "Some of these results are doubtful; see the notes after them.", "structure": {"cell": {"a": 5.954, "b": 10.314, "c": 5.949, "beta": 109.48}, "sites": [["Sr", "2a", 0, 0, 0], ["Ca", "2d", 0, 0.5, 0.5], ["Ca", "4g", 0, 0.3334, 0], ["Ca", "4h", 0, 0.1683, 0.5], ["O", "4i", 0.2582, 0, 0.7435], ["O", "8j", 0.2433, 0.3281, 0.7462]], "relaxed_in": "r²SCAN", "starting_structure": "a calculated one from the Alexandria database"}, "values": {"host_band_gap_eV": 5.19, "stable_charges": [1, 0], "transition_levels": [{"charges": "+1/0", "above_valence_band_eV": 5.16, "below_conduction_band_eV": 0.03, "kind": "shallow donor"}], "formation_energy_with_fermi_level_at_valence_band_top_eV": {"+1": -4.08, "0": 1.08}, "formation_energy_with_fermi_level_in_mid_gap_eV": -1.49, "growth_for_these_energies": {"favours_the_defect": "most", "chemical_potentials_from_elements_at_0_K_eV": {"Ho": -0.99, "Ca": -0.49}, "in_equilibrium_with": ["the phases into which the crystal would decompose, in its place", "elemental Sr", "solid CaO from the Materials Project", "solid SrO from the Materials Project", "solid SrHo₂O₄ from the Materials Project"]}}, "ground_state": {"method": "r²SCAN", "program": "our DFT code", "energy_above_hull_meV_per_atom": 19, "magnetic_order": "none"}, "notes_on_the_results": {"notes": ["Aligned by the mean electrostatic potential, HSE06's valence-band top lies 0.73 eV below r²SCAN's, and its conduction-band bottom 0.38 eV above r²SCAN's, whose gap is 4.09 eV with the supercell's settings. Unless it is said below, a deep level stays put while those edges move, so its depth changes by that edge's shift.", "The level (+1/0) is shallow: no deeper state of its electron was found by a search that began in PBEsol, and a hydrogen-like model with a calculated band mass of 0.56 free-electron masses binds it by roughly 0.032 eV.", "At a charge of +1, it has 6 O at 2.29 to 2.32 Å, where Ca had 6 O at 2.36 to 2.44 Å.", "These energies put the crystal 19 meV per atom above its competing phases of other formulas, which is within the functional's error, so it is taken as level with them, which narrows the chemical potentials' range or fixes them.", "The 4f electrons of Ho are held in the core, so any band edge, level or trapping that they would bring is left out. At a charge of −1 the extra electrons spread widely from each of the search's usual starting structures that settled in PBEsol, whose conduction band lies too low. So four distorted starting structures were relaxed again at a k-point where that band lies 0.58 eV higher. None gave a settled structure with those electrons localised in the gap. A DX centre isn't ruled out.", "O₂ is taken as no richer than at 1000 K and 1 bar, and all else is at 0 K. With the Fermi level less than 4.08 eV above the valence-band top its energy is below zero, so it would form until it had pushed the Fermi level back.", "Only the nearest neighbours are listed, so longer bonds may be left out. HSE06 often makes so wide a gap too narrow, by a few tenths of an eV or, in the widest, by over 2 eV, so levels may lie further from one edge or both than is given, and one just inside the true gap may be missed. The edges' error also passes into the formation energies of charged states, and of those with a shallow or localised carrier."]}, "run_times": {"this_property": ["Our DFT code, r²SCAN single point (12 atoms, 60 k-points): 9 s on 4 vCPUs (AMD EPYC).", "Our DFT code, HSE06 single point with band energies (12 atoms, 36 k-points, bands at 1 k-point): 34 s on 16 vCPUs (AMD EPYC).", "Our DFT code, r²SCAN single point with band energies (12 atoms, 5×5×5 k-mesh, bands at 4 k-points): 13 s on 4 vCPUs (AMD EPYC).", "Our DFT code, r²SCAN DFPT Γ-point phonons, permittivity and Born charges with their ground state (12 atoms, 60 k-points, further k-points of its own for the field's response): 26 s on 16 vCPUs (AMD EPYC).", "pydefect, finite-size charge corrections, 11 runs: 2 to 3 s each on 4 vCPUs (AMD EPYC), summing to 32 s.", "Its runs, timed or not, include those on the perfect crystal, and any on an element, but not those behind its hull of competing phases."]}}